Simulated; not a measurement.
{"formula": "BaICl", "space_group": "Pnma", "property": "relaxed structure and formation energy", "method": {"name": "r²SCAN+rVV10", "program": "dft"}, "notes": ["A learned potential took the relaxation's first steps, and DFT finished it. No distortion of lower symmetry was looked for, except any that an order of spins or orbitals brings, so the crystal may be unstable against one.", "The values with spin–orbit coupling rest on a further run, with no atom moved. All the others leave it out.", "The hull is built from a list of measured and predicted phases of these elements, in the same method. Most of those were relaxed by a learned potential and then loosely by DFT, which in a few left the potential's cell as it was.", "The formation energy is relative to bcc Ba, solid I₂ and Cl₂ molecules.", "Our list of phases has no other structure of this formula, so none was compared.", "The gap of a halide in r²SCAN+rVV10 is typically 25 to 35% too narrow, by our tests.", "With spin–orbit coupling a gap in r²SCAN+rVV10 is usually too narrow, so it needn't be nearer the real one than the gap without."], "values": {"formation_energy_eV_per_atom": -2.617, "energy_above_hull_meV_per_atom": 0, "cohesive_energy_eV_per_atom": 4.28, "band_gap_eV": 4.06, "gap_is_direct": true, "least_direct_gap_eV": 4.06, "density_g_per_cm3": 4.84, "volume_Å3_per_atom": 34.29, "magnetic_order": "none", "formation_energy_with_spin_orbit_eV_per_atom": -2.608, "band_gap_with_spin_orbit_eV": 3.83, "least_direct_gap_with_spin_orbit_eV": 3.83, "dimensions_of_bonding": 3, "is_polar": false, "nearest_neighbours_Å": {"Ba–Cl": 3.14, "Ba–I": 3.58}, "neighbours": {"Ba": "4 Cl (2 at 3.14, 1 at 3.15 and 1 at 3.24 Å) and 5 I (1 at 3.58, 2 at 3.61 and 2 at 3.64 Å)", "I": "5 Ba (1 at 3.58, 2 at 3.61 and 2 at 3.64 Å)", "Cl": "4 Ba (2 at 3.14, 1 at 3.15 and 1 at 3.24 Å)"}, "lowest_mixture_of_other_formulas": [{"formula": "Ba7I2Cl12", "space_group": "P-6", "share_of_atoms": 0.583, "formation_energy_eV_per_atom": -2.91, "structure_is_from": "Alexandria"}, {"formula": "BaI2", "space_group": "Pnma", "share_of_atoms": 0.417, "formation_energy_eV_per_atom": -2.096, "structure_is_from": "the Materials Project"}], "energy_above_that_mixture_meV_per_atom": -46}, "measured": ["Measured on BaClI (Pnma): density 4.6 g/cm³ (Eu-doped)."], "structure": {"cell": {"a": 8.538, "b": 4.984, "c": 9.67}, "sites": [["Ba", "4c", 0.2185, 0.25, 0.1201], ["I", "4c", 0.4763, 0.25, 0.8284], ["Cl", "4c", 0.3548, 0.25, 0.4326]], "relaxed_in": "r²SCAN+rVV10", "before_relaxation": {"source": "a guess, made by putting other elements into another crystal's structure, and relaxing or resizing it with learned potentials", "space_group": "Pnma", "cell": {"a": 8.577, "b": 4.987, "c": 9.81}, "sites": [["Ba", "4c", 0.2191, 0.25, 0.1198], ["I", "4c", 0.4743, 0.25, 0.8282], ["Cl", "4c", 0.3557, 0.25, 0.4319]]}}, "notes_on_the_results": {"notes": ["Through its 5 I and 4 Cl, Ba shares faces with 4 Ba, edges with 8 Ba, and corners with 4 Ba.", "The relaxed crystal is itself among the listed phases, one built by analogy with a form of BaIBr.", "No moments survive from a start with parallel spins.", "The band gap is direct, at Γ."], "on_the_method": {"known_error": "On compounds with a large volume per atom in our tests, it missed measured formation enthalpies by 0.06 eV per atom and volumes by 1.7% on average. Its competing phases and elements may have used any of our builds. Put on one zero, their energies agreed within 0.13 meV per atom in nine of ten, but about one magnetic run in fifty ended in another state."}}, "run_times": {"relaxation_and_ground_state": ["The learned potential PET-MAD, first guess at the structure, which DFT may not use (12 atoms): 11 s on 4 vCPUs (AMD EPYC).", "r²SCAN+rVV10 single point, 3 runs (12 atoms): from 15 s (16 k-points) to 28 s (108 k-points) on 4 vCPUs (Intel Xeon), summing to 70 s.", "r²SCAN+rVV10 relaxation (12 atoms, 24 k-points, 5 steps): 23 s on 4 vCPUs (Intel Xeon).", "r²SCAN+rVV10 single point with band energies (12 atoms, 24 k-points, bands at 54 k-points): 11 s on 16 vCPUs (AMD EPYC).", "r²SCAN+rVV10 single point with band energies (12 atoms, 24 k-points, bands at 4 k-points): 15 s on 4 vCPUs (Intel Xeon).", "r²SCAN+rVV10+SOC single point with band energies, 2 runs (12 atoms, 16 k-points): 7 s (bands at 12 k-points) and 12 s (with a search for the band edges over many further k-points) on 16 vCPUs (AMD EPYC).", "Together these used 16 vCPU-minutes."]}}